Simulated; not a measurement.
{"formula": "Ca2Mg(BO3)2", "space_group": "R-3m", "property": "orbital make-up of the electronic states", "method": {"name": "r²SCAN, with Löwdin's projections of the states", "program": "our DFT code", "known_error": "In our tests on 61 crystals, our DFT code and VASP agreed within 0.05 eV on a centre and 1 point on a share nine times in ten, but another choice of orbitals often changes a share by 10 to 60% of itself, and typically moves a centre by 0.1 eV, or by 0.3 for an early metal's d and 0.7 for a metal's p."}, "notes": ["Our DFT code projects the states on free atoms' orbitals, made orthogonal by Löwdin's method, and our own script averages over energy, so counts and shares are approximate.", "A shell's centre is the mean energy of the middle 80% of its filled states, over all its element's atoms, and its marks are the means around their 10% and 90% points. Its count includes its share of the bonds, so a formally empty shell has one too.", "What a shell has below the lowest energy that is counted, as in the 2s bands of N, O and F, is left out, so its count can be short.", "Energies are from the valence-band top, and states are counted down to −12 eV. A shell may have gaps between its marks, so its centre is a mean and needn't be a level. Weight in a distant band can pull a mark far out, and the centre too.", "The shares of the highest filled and the lowest empty state are means over any states that are degenerate with them. Those within 0.3 eV can differ, since a flatter band nearby can outweigh that state.", "The empty d shell of Ca is projected on for the shares, and not for the counts.", "The d shell of Ca is wide enough to take in part of the neighbours' states, so its weight in the filled states can be too high.", "The remaining notes are on the crystal's structure and ground state.", "The gap in r²SCAN is typically 20 to 30% too narrow, by our tests."], "caution": "Some of these results are doubtful; see the notes after them.", "structure": {"cell": {"a": 5.052, "c": 15.736}, "sites": [["Ca", "6c", 0, 0, 0.2125], ["Mg", "3a", 0, 0, 0], ["B", "6c", 0, 0, 0.4172], ["O", "18h", 0.1567, 0.8433, 0.5819]], "relaxed_in": "r²SCAN", "starting_structure": "a calculated one from the Open Quantum Materials Database"}, "values": {"filled_shells": {"B 2p": {"electrons_per_atom": 1.0, "centre_eV": -4.84, "lower_mark_eV": -5.9, "upper_mark_eV": -3.2}, "O 2p": {"electrons_per_atom": 5.2, "centre_eV": -3.06, "lower_mark_eV": -6.0, "upper_mark_eV": -1.1}}, "shares_within_0.3_eV_of_the_valence_band_top_percent": {"O 2p": 98, "Ca 3d": 1, "the rest": 1}, "shares_within_0.3_eV_of_the_conduction_band_bottom_percent": {"Ca 3d": 15, "B 2p": 8, "O 2p": 8, "the rest": 68}, "shares_of_the_highest_filled_state_percent": {"O 2p": 100}, "shares_of_the_lowest_empty_state_percent": {"Ca 3d": 11, "B 2p": 7, "O 2p": 5, "the rest": 77}}, "ground_state": {"method": "r²SCAN", "program": "our DFT code", "energy_above_hull_meV_per_atom": 55, "magnetic_order": "none"}, "notes_on_the_results": {"notes": ["The rest of the states lies in shells that aren't named, such as most elements' outer s, or in no orbital, as between the atoms. At the conduction-band bottom it is so large that the named shells are a poor description. Most metals' empty p shells aren't projected on, so their neighbours' counts and shares take in part of that weight.", "The remaining notes are on the crystal's structure and ground state.", "Another structure of this formula, one from OQMD in space group C2/m, lies 48 meV per atom below the crystal."]}, "run_times": {"this_property": ["Our DFT code, r²SCAN single point with density of states, 2 runs (11 atoms, 6×6×6 k-mesh, 13×13×13 k-mesh for the density of states): 5 to 9 s each on 16 vCPUs (AMD EPYC).", "Of these, the runs added for the analysis of the shells (methods run: r²SCAN) used 80 vCPU-seconds.", "Of these, the runs added for the analysis of the band edges (methods run: r²SCAN) used 2.4 vCPU-minutes.", "A calculation may also rest on runs that weren't added for it."]}}